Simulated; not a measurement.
{"formula": "CeRuSi3", "space_group": "I4mm", "property": "plasma frequency and Fermi velocity", "method": {"name": "r²SCAN", "program": "The DFT code and BoltzTraP2 26.3.1", "known_error": "In our tests on 28 metals, its plasma frequencies missed the measured ones by 13% in the median and were mostly too high, most of all in the magnets Fe and FeSn, at 1.7 and 2.6 times the measured."}, "notes": ["BoltzTraP2 interpolated the bands from 1840 irreducible k-points. The sums over the Fermi surface are at 300 K, without spin–orbit coupling, averaged over magnetic domains. The plasma frequency is Drude's, unscreened. All electrons are taken to have one mean free path λ, which isn't calculated. Correlations that make electrons heavier are left out.", "These are the figures of the magnetic order that is given, and can change much with that order.", "Where Ce's 4f states lie at the Fermi level, their correlation can make the real velocity and plasma frequency far lower.", "The remaining notes are on the crystal's structure and ground state.", "r²SCAN leaves the 4f electron of trivalent Ce at the Fermi level, which can make an insulator a metal. A partly filled 4f shell has several states in r²SCAN, and a calculation can end in one that is up to 0.1 eV per atom above the lowest.", "r²SCAN can give a metal moments that are too large, or that the real one lacks, and can choose the wrong order."], "caution": "The crystal's structure or ground state is in some doubt; see the notes after the results.", "structure": {"cell": {"a": 4.193, "c": 9.95}, "sites": [["Ce", "2a", 0, 0, 0], ["Ru", "2a", 0, 0, 0.34], ["Si", "2a", 0, 0, 0.5752], ["Si", "4b", 0, 0.5, 0.2328]], "relaxed_in": "r²SCAN", "starting_structure": "a calculated one from the Materials Project"}, "values": {"plasma_frequency_eV": 2.17, "rms_fermi_velocity_1e5_m_per_s": 1.99, "resistivity_times_mean_free_path_1e-16_ohm_m2": 25.5, "lowest_plasma_frequency_eV": 2.07, "highest_plasma_frequency_eV": 2.36, "resistivity_times_mean_free_path_along_best_axis_1e-16_ohm_m2": 24.8, "resistivity_times_mean_free_path_along_worst_axis_1e-16_ohm_m2": 25.8}, "ground_state": {"method": "r²SCAN", "program": "dft", "energy_above_hull_meV_per_atom": 0, "magnetic_order": "antiferromagnetic", "kind_of_order_is_decided_in_this_method": false}, "notes_on_the_results": {"notes": ["The plasma frequency is 2.07 eV in the ab plane and 2.36 along c, with a root mean square of 2.17.", "The resistivity times λ is 25.8 × 10⁻¹⁶ Ω m² in the ab plane and 24.8 along c, with a harmonic mean of 25.5.", "The remaining notes are on the crystal's structure and ground state.", "The magnetic order is undecided, since the lowest states are too close to rank with confidence."]}, "run_times": {"this_property": ["r²SCAN single point with band energies, 13 runs (20 atoms, 288 k-points, spin-polarised): from 4.5 min (bands at 51 k-points) to 10 min (bands at 460 k-points) on 16 vCPUs, summing to 84 min.", "BoltzTraP2, band interpolation and Boltzmann transport, 5 runs (20 atoms): from 4 s (16 bands, 51 irreducible k-points) to 29 s (18 bands, 1,840 irreducible k-points) on 4 vCPUs, summing to 52 s.", "Together these used 22 vCPU-hours."]}}